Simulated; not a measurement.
{"formula": "V6PdAl", "space_group": "Pm-3", "property": "orbital make-up of the electronic states", "method": {"name": "r²SCAN, with Löwdin's projections of the states", "program": "our DFT code", "known_error": "In our tests on 61 crystals, our DFT code and VASP agreed within 0.05 eV on a centre and 1 point on a share nine times in ten, but another choice of orbitals often changes a share by 10 to 60% of itself, and typically moves a centre by 0.1 eV, or by 0.3 for an early metal's d and 0.7 for a metal's p."}, "notes": ["Our DFT code projects the states on free atoms' orbitals, made orthogonal by Löwdin's method, and our own script averages over energy, so counts and shares are approximate.", "A shell's centre is the mean energy of the middle 80% of its filled states, over all its element's atoms, and its marks are the means around their 10% and 90% points. Its count includes its share of the bonds, so a formally empty shell has one too.", "Energies are from the Fermi level, and states are counted down to −12 eV, or −17 for V 3d and Al 3p. A shell may have gaps between its marks, so its centre is a mean and needn't be a level. Weight in a distant band can pull a mark far out, and the centre too.", "Densities of states are of both spins, and are converged to about 5%, except beside narrow peaks and in dips. Those at the Fermi level are averaged over about 0.1 eV, so beside a steep edge they take in its tail.", "The rest of the states lies in shells that aren't named, such as most elements' outer s, or in no orbital, as between the atoms. Most metals' empty p shells aren't projected on, so their neighbours' counts and shares take in part of that weight."], "caution": "The crystal's structure or ground state is in some doubt; see the notes after the results.", "values": {"filled_shells": {"V 3d": {"electrons_per_atom": 4.0, "centre_eV": -1.57, "lower_mark_eV": -3.9, "upper_mark_eV": -0.4}, "Pd 4d": {"electrons_per_atom": 9.0, "centre_eV": -4.53, "lower_mark_eV": -5.0, "upper_mark_eV": -2.9}, "Al 3p": {"electrons_per_atom": 2.6, "centre_eV": -2.91, "lower_mark_eV": -5.1, "upper_mark_eV": -1.1}}, "states_at_the_fermi_level_per_eV_per_atom": 1.02, "mean_states_per_eV_per_atom_in_ranges_from_the_fermi_level": {"−1.5 to 0 eV": 1.23, "−0.3 to 0 eV": 1.02, "0 to 0.3 eV": 1.34, "0 to 1.5 eV": 0.94}, "shares_at_the_fermi_level_percent": {"V 3d": 83, "Pd 4d": 4, "Al 3p": 3, "the rest": 10}, "states_at_the_fermi_level_per_eV_per_atom_of_its_element": {"V 3d": 1.14, "Pd 4d": 0.3, "Al 3p": 0.24}}, "structure": {"cell": {"a": 4.798}, "sites": [["V", "6f", 0.2496, 0, 0.5], ["Pd", "1a", 0, 0, 0], ["Al", "1b", 0.5, 0.5, 0.5]], "relaxed_in": "r²SCAN", "starting_structure": "a calculated one from the Open Quantum Materials Database"}, "ground_state": {"method": "r²SCAN", "program": "our DFT code", "energy_above_hull_meV_per_atom": 64, "magnetic_order": "antiferromagnetic"}, "notes_on_the_results": {"notes": ["Within 1.5 eV of the Fermi level the density of states, per eV and atom and averaged over about 0.1 eV, is highest (1.79) at −1.45 eV. It stays above half of that from −2.28 to −0.63 eV, which reaches beyond those 1.5 eV. Within 1.5 eV of the Fermi level it is lowest (0.45) at +0.85 eV.", "The remaining notes are on the crystal's structure and ground state.", "DFT often gives a metal weak moments that the real one lacks, so this one's may not be real.", "In its magnetic order, a distortion strains the crystal by up to 0.5% and shifts atoms by up to 0.01 Å, which is averaged out in the structure that is given."]}, "run_times": {"this_property": ["Our DFT code, r²SCAN single point with density of states (8 atoms, 8×8×8 k-mesh, 14×14×14 k-mesh for the density of states, spin-polarised): 91 s on 16 vCPUs (AMD EPYC)."]}}